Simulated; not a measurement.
{"formula": "Ag2CuCoO4", "space_group": "P2/m", "property": "magnetic ordering temperature, exchange couplings and magnons", "method": {"name": "r²SCAN linear response, with a classical Monte Carlo", "program": "The DFT code and UppASD 6.0.2", "known_error": "On insulators it came within a fifth of the measured ordering temperature for 10 of 16 in our first test, but within a quarter for only 3 of 11 in a second, where it gave 0.5 to 5 times the measured one."}, "notes": ["These values belong to the calculated collinear order, which may well not be the real one, and another order would have others.", "The spins are turned slightly, with all the electrons free to relax, and the energy is mapped on E = −Σ J e·e over pairs of unit vectors, so a positive J favours parallel spins.", "The response is on a k-mesh of 180 points, with 172 empty bands and a smearing of 0.05 eV.", "The response leaves out the U with which the crystal was relaxed.", "The model leaves out anisotropy, which can hold a collinear order against a small gain.", "The Curie–Weiss temperature is much rougher than an ordering temperature, and can have the wrong sign where couplings compete.", "A coupling's neighbours are the number of such pairs that an atom of its first site has, on average.", "With the same couplings, quantum spins S would have mean-field and Curie–Weiss temperatures (S + 1)/S times as large as these classical ones.", "On Cu, r²SCAN's magnons are probably too high, as Sr₂CuO₂Cl₂'s are by over half.", "An element's sites are numbered as they come in the structure.", "The remaining notes are on the crystal's structure and ground state.", "In our tests on ten oxides and oxychlorides of divalent Cu, the gap in r²SCAN with a U missed measured ones by 0.4 eV on average, and was from 1.0 too narrow to 0.4 too wide.", "r²SCAN+U can choose the wrong magnetic order, or give one to a crystal that really has none.", "Where Cu is beyond divalent, the gap and the moments can be false: r²SCAN with a U gave both to LaCuO₃, whose films are paramagnetic metals (Wang et al., arXiv:2504.07369, 2025)."], "caution": "Some of these results are doubtful; see the notes after them.", "structure": {"cell": {"a": 5.061, "b": 2.908, "c": 6.363, "beta": 105.47}, "sites": [["Ag", "1a", 0, 0, 0], ["Ag", "1e", 0.5, 0.5, 0], ["Cu", "1f", 0, 0.5, 0.5], ["Co", "1g", 0.5, 0, 0.5], ["O", "2m", 0.1246, 0, 0.3384], ["O", "2n", 0.3975, 0.5, 0.6595]], "relaxed_in": "r²SCAN+U (U = 3 eV on Cu and 2.3 eV on Co)", "starting_structure": "a calculated one, made by putting other elements into a structure from the Materials Project or the Crystallography Open Database and relaxing it with the learned potential PET-OMat"}, "values": {"neel_temperature_K": null, "mean_field_temperature_K": null, "curie_weiss_temperature_K": -95, "model_keeps_the_order": false, "magnon_bandwidth_meV": null, "mean_spins_with_what_they_induce_μB": {"Cu": 1.87}, "chief_couplings": [{"pair": "Cu–Cu", "distance_Å": 2.91, "neighbours": 2, "spins": "parallel", "J_meV": 17.7}, {"pair": "Cu–Cu", "distance_Å": 5.06, "neighbours": 2, "spins": "opposed", "J_meV": -0.37}, {"pair": "Cu–Cu", "distance_Å": 5.82, "neighbours": 2, "spins": "parallel", "J_meV": -11.9}, {"pair": "Cu–Cu", "distance_Å": 5.84, "neighbours": 4, "spins": "opposed", "J_meV": -7.0}, {"pair": "Cu–Cu", "distance_Å": 6.36, "neighbours": 2, "spins": "parallel", "J_meV": -0.6}, {"pair": "Cu–Cu", "distance_Å": 7.0, "neighbours": 4, "spins": "parallel", "J_meV": -0.6}, {"pair": "Cu–Cu", "distance_Å": 7.0, "neighbours": 2, "spins": "opposed", "J_meV": -0.1}]}, "ground_state": {"method": "r²SCAN+U", "program": "dft", "energy_above_hull_meV_per_atom": 13, "magnetic_order": "antiferromagnetic"}, "notes_on_the_results": {"notes": ["In this calculation it is an insulator, with a gap of 0.31 eV. That is judged on a k-mesh, between whose points so narrow a gap may close. The moments on O1 (0.26 μB) and O2 (0.14 μB) count as induced, and not as spins.", "All of one atom's couplings add up to: Cu +38.1 meV. In such a sum each counts as positive where it favours this order. The model fades them out between 7 and 14 Å, and each sum is of the faded ones, though the chief couplings are given whole. In the model, parallel spins lie 31 meV per spin above this order, with the structure held.", "Cooled in UppASD, the model ends in a spiral or canted state, 4.8 meV per spin below this order. That gain is 20.2% of the cooled state's energy. In that state the Cu–Cu pairs at 2.91 Å that are parallel in this order have a mean cosine of +0.74, and the Cu–Cu pairs at 5.82 Å that are parallel in this order have a mean cosine of +0.09.", "In a classical Monte Carlo (UppASD) the cooled state orders at 84 K, against 184 K in mean field. Since that state isn't the collinear order that was calculated, neither of its temperatures is given as a value. Couplings from small turns may not hold so far from the calculated order, so they suggest only that turning some spins would lower it."]}, "run_times": {"this_property": ["r²SCAN single point (16 atoms, 84 k-points, spin-polarised, light settings): 52 s on 4 vCPUs (AMD EPYC).", "r²SCAN single point with exchange couplings (16 atoms, 180 k-points, spin-polarised): 8.1 min on 16 vCPUs (AMD EPYC).", "UppASD, classical Heisenberg Monte Carlo temperature scan with the model's ground state (2 spins and 132 couplings per cell, supercells of some thousands of spins): 35 s on 16 vCPUs (Intel Xeon).", "Together these used 2.4 vCPU-hours."]}}